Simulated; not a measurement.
{"title": "Diffusion of Mg through orthorhombic MoN, by Mo vacancies", "series": ["Guests in orthorhombic MoN, on the Mo site", "Mg in conducting nitrides, on a metal's site"], "method": "Plane-wave PAW DFT in our DFT code, in a neutral periodic cell of the ideal crystal, of fixed size, at 0 K, with no zero-point energy or spin–orbit coupling. The learned potential PET-OMat-S 1.0 proposed starting structures, and gives none of the values. r²SCAN relaxed them with quicker settings: a 2×2×2 k-mesh, a smearing of 0.2 eV, coarser grids, larger cores for a host's late metals, and plane waves that fade out around 390 eV. r²SCAN's energies are single points at those structures, on a 7×7×6 mesh (interpolated from a coarser one) with that cutoff at 510 eV and a search for lower electronic and magnetic states, and are extrapolated from a smearing of 0.1 eV to none. PBEsol, RPBE and optB86b-vdW gave single points on the coarse mesh, with spin only where r²SCAN has moments and with those structures stretched to each one's own lattice, and take r²SCAN's correction for the mesh.", "search": "The potential found 19 forms and tried 87 paths between them. r²SCAN then made 18 relaxations, screened the saddles that could matter by single points, and made 20 climbing-image elastic bands, from bent starts. No saddle's vibrations were calculated. The search allows one vacancy, within 4.8 Å of the guest, and at most one host atom on a wrong site, so it leaves out clusters of vacancies. This is diffusion through the perfect lattice, while in a real film grain boundaries are often much faster.", "definitions": "The migration barrier is the highest saddle of the lowest path found on which the guest can travel without end, over the defect's lowest form. The pair has to travel as a whole, so the vacancy must also get round the guest, or leave it and come back. A binding energy is positive where the two attract. The activation energies are the highest saddle over the lone guest on its site, with and without the cost of making the vacancy, and hold at low temperature while few guests are paired. But where a vacancy costs less than the binding energy, most guests on these sites are paired in equilibrium, so the one with equilibrium vacancies counts from the pair, and equals the migration barrier. Clusters aren't allowed for. A guest that prefers another sort of site has to pay that difference too. A removed host atom goes to a reservoir at either of two limits. Each is where the host meets that pure element (body-centred cubic Mo; N₂ gas) or, if that comes first, where the other element's vacancies cost nothing. Each method has its own limits, which are named as in r²SCAN. These are outer bounds, which ignore antisites, the host's other compounds and any that the guest would form. A relaxation volume is by how much the defect would swell the crystal at a fixed shape (which the bulk modulus also assumes), and directions are on the conventional cell's three axes.", "known_errors": "Against measurements, the main method's activation energies with equilibrium vacancies, taken at a pure element's chemical potential or midway between the two and not at these records' narrower limits, were 51% off on average (2.25 eV, and at worst 101% too high, for Mo in MoSi₂) for 10 cases in TiC, ZrC, NbC, NiAl, MoSi₂, TiSi₂, CoSi₂ and TiN, and 9 were too high. That misses our mark for the values. The other functionals erred alike. The cell's size and the search's limits explain a part. The rest, which wasn't tested, is probably that real samples are off stoichiometry, and diffuse by clusters of defects or along boundaries. So diffusion in a real film may be many decades faster. The barrier wasn't checked apart from the other terms. In tests, a final mesh 1.6 times as dense moved 9 barriers by 0.01 eV on average (0.4% of their size, and 0.03 eV at most), and 21 vacancies' formation energies by 0.03 eV on average (1.4% of their size, and 0.13 eV at most). Cells of twice the size moved 14 barriers by 0.09 eV on average (3.0% of their size, and 0.39 eV at most), and 12 vacancies' formation energies by 0.07 eV on average (2.3% of their size, and 0.29 eV at most). VASP in our DFT code's place moved 7 barriers by 0.01 eV on average (0.3% of their size, and 0.02 eV at most), and 4 vacancies' formation energies by 0.01 eV on average (0.3% of their size, and 0.02 eV at most). The search can miss a lower path or form. Of 53 routes that a test searched again, twice as hard and with other potentials, 4 ended with a saddle or a resting form over 0.1 eV lower, and 2 with one that much higher, by up to 23% of the barrier. Binding energies are less sure in proportion. The denser mesh moved 7 of them by 0.03 eV on average (9% of their size, and 0.06 eV at most), and the larger cells moved 10 by 0.04 eV (10%, and 0.14 eV at most).", "doubts": ["Some of these results are doubtful; see the notes after them."], "host": {"name": "orthorhombic MoN", "structure": "MnP type, a distortion of the NiAs stacking, as a model of the hexagonal δ phase, which is unstable at 0 K in r²SCAN", "space_group": "Pnma (62)", "r²SCAN lattice constants, Å": [5.619, 2.854, 5.016], "r²SCAN bulk modulus, GPa": 355, "supercell": "96 sites, at least 10.24 Å from their images", "formation energy, eV per atom": {"r²SCAN": -0.51, "PBEsol": -0.61, "RPBE": -0.22, "optB86b-vdW": -0.59}, "r²SCAN mean Bader charges, e": {"Mo": 1.48, "N": -1.48}, "r²SCAN chemical potentials, in eV from the pure elements'": {"Mo-rich": {"Mo": 0.0, "N": -1.03}, "N-rich": {"Mo": -1.03, "N": 0.0}}}, "values": {"migration barrier, eV": {"r²SCAN": 2.88, "PBEsol": 3.23, "RPBE": 2.87, "optB86b-vdW": 3.08}, "vacancy's formation energy, eV": {"against pure Mo": {"r²SCAN": 1.04, "PBEsol": 1.07, "RPBE": 0.53, "optB86b-vdW": 1.07}, "Mo-rich": {"r²SCAN": 1.04, "PBEsol": 1.07, "RPBE": 0.53, "optB86b-vdW": 1.07}, "N-rich": {"r²SCAN": 0.01, "PBEsol": 0.0, "RPBE": 0.09, "optB86b-vdW": 0.0}}, "activation energy with equilibrium vacancies, eV": {"Mo-rich": {"r²SCAN": 3.57, "PBEsol": 4.01, "RPBE": 3.04, "optB86b-vdW": 3.86}, "N-rich": {"r²SCAN": 2.88, "PBEsol": 3.23, "RPBE": 2.87, "optB86b-vdW": 3.08}}, "binding energy of the lowest pair, eV": {"r²SCAN": 0.35, "PBEsol": 0.29, "RPBE": 0.36, "optB86b-vdW": 0.29}, "activation energy at a fixed concentration of vacancies, eV": {"r²SCAN": 2.53, "PBEsol": 2.94, "RPBE": 2.52, "optB86b-vdW": 2.79}, "r²SCAN binding energy of a pair 4.01 Å apart, partly with the quicker settings, eV": -0.06, "the path's highest hop that moves the guest": {"in which": "the guest moves 2.51 Å", "its top over the lowest pair, eV": {"r²SCAN": 1.59, "PBEsol": 1.54, "RPBE": 1.48, "optB86b-vdW": 1.52}}, "directions": "That barrier is for travel along [0 1 0] or any equivalent. A vacancy that goes further than 4.8 Å from the guest wasn't tried, and might open more directions at that barrier.", "migration barrier within the (1 0 0) plane or any equivalent (an upper bound), eV": {"r²SCAN": 2.92, "PBEsol": 3.4, "RPBE": 2.95, "optB86b-vdW": 3.22}, "migration barrier in all three dimensions (an upper bound), eV": {"r²SCAN": 3.48, "PBEsol": 3.81, "RPBE": 3.4, "optB86b-vdW": 3.65}, "agreement": "r²SCAN, PBEsol, RPBE and optB86b-vdW put the migration barrier from 2.87 to 3.23 eV, a spread of 12% of r²SCAN's value."}, "rates": {"about": "Each is log₁₀ of a rate in s⁻¹, as ν exp(−E/kT) with that functional's energy. ν is 4.4 THz, the frequency in a sine-shaped well of the limiting hop's r²SCAN height, length and mass. That leaves out the entropy and the number of equivalent hops, which can add two or more decades, and an error of 0.1 eV is 0.75 decades at 400 °C.", "one pair's passages over the highest saddle": {"100 °C": {"r²SCAN": -26.3, "PBEsol": -31.0, "RPBE": -26.2, "optB86b-vdW": -29.0}, "400 °C": {"r²SCAN": -8.9, "PBEsol": -11.5, "RPBE": -8.9, "optB86b-vdW": -10.4}, "800 °C": {"r²SCAN": -0.9, "PBEsol": -2.5, "RPBE": -0.9, "optB86b-vdW": -1.8}}}, "the lowest form, in r²SCAN": {"form": "The guest is on a site of Mo, 0.13 Å from its centre. Empty site: Mo (2.5 Å from the guest).", "guest's nearest atoms' distances, Å": {"N": [2.13, 2.14, 2.16, 2.18, 2.28, 2.32]}, "guest's Bader charge, e": 1.72, "guest's Bader volume, Å³": 4.6, "guest's moment, μB": 0.0, "relaxation volume, Å³": -5.0, "atoms around the guest (x y z from it, Å)": "N -1.51 -1.39 0.60; N 1.33 -1.34 -1.02; N 1.55 0.21 1.49; N -1.41 1.52 0.68; N 1.32 1.54 -1.02; N -1.32 0.12 -1.90; Mo -2.75 0.14 -0.33; Mo 2.76 0.12 -0.31; Mo 0.04 1.66 2.29; Mo 0.01 -2.88 -0.09; Mo 0.01 3.02 -0.05; Mo 0.03 -1.36 -2.82; Mo 0.04 1.58 -2.85; N 1.47 -2.72 1.44; N -1.31 0.16 3.16"}, "the highest saddle, in r²SCAN": {"on a hop in which": "an atom of Mo moves 2.65 Å", "that atom's nearest atoms' distances, Å": {"N": [1.93, 1.95, 2.09, 2.37]}, "guest's nearest atoms' distances, Å": {"N": [2.08, 2.15, 2.17, 2.17, 2.17, 2.22]}, "guest's Bader charge, e": 1.71, "guest's Bader volume, Å³": 4.3, "guest's moment, μB": 0.0, "relaxation volume, Å³": -2.1, "atoms around the guest (x y z from it, Å)": "N 1.31 1.39 -0.82; N -1.29 0.00 -1.72; N 1.34 -1.48 -0.83; N -1.38 -1.42 0.88; N -1.38 1.44 0.88; N 1.42 0.01 1.71; Mo -2.73 -0.01 -0.10; Mo 2.76 -0.22 0.05; Mo 0.07 -1.54 2.47; Mo 0.06 1.55 2.47; Mo 0.05 -2.94 0.16; Mo 0.16 2.95 0.16; Mo 0.09 -1.46 -2.67; Mo 0.20 1.49 -2.65"}, "path": {"about": "Energies here are r²SCAN's with the quicker settings, over form A, which is the lowest with the final ones. These hops can be repeated without end, and each round advances the guest by 1.43 Å along [0 1 0] on average.", "forms": {"A": {"energy, eV": 0.0, "form": "The guest is on a site of Mo, 0.13 Å from its centre. Empty site: Mo (2.5 Å from the guest)."}, "B": {"energy, eV": 0.35, "form": "The guest is on a site of Mo, 0.21 Å from its centre. Empty site: Mo (2.7 Å from the guest)."}, "C": {"energy, eV": 2.46, "form": "The guest is on a site of Mo, 0.14 Å from its centre. Empty or shared sites: Mo (2.8 Å from the guest), Mo (4.0 Å from the guest). An atom of Mo (3.2 Å from the guest) lies off the sites, 1.89 Å from an atom of N."}, "D": {"energy, eV": 0.45, "form": "The guest is on a site of Mo, 0.16 Å from its centre. Empty site: Mo (4.0 Å from the guest)."}, "E": {"energy, eV": 0.51, "form": "The guest is on a site of Mo, 0.16 Å from its centre. Empty site: Mo (3.9 Å from the guest)."}, "F": {"energy, eV": 2.4, "form": "The guest is on a site of Mo, 0.2 Å from its centre. Empty or shared sites: Mo (3.0 Å from the guest), Mo (4.0 Å from the guest). An atom of Mo (3.2 Å from the guest) lies off the sites, 1.89 Å from an atom of N."}, "G": {"energy, eV": 0.35, "form": "The guest is on a site of Mo, 0.28 Å from its centre. Empty site: Mo (2.9 Å from the guest)."}}, "hops": [{"from": "B", "to": "C", "in which": "an atom of Mo moves 1.2 Å", "top, eV": null, "note": "Its top wasn't converged in DFT, but was judged to lie below the highest."}, {"from": "C", "to": "D", "in which": "an atom of Mo moves 1.32 Å", "top, eV": 2.81}, {"from": "D", "to": "E", "in which": "an atom of Mo moves 2.65 Å", "top, eV": 3.1}, {"from": "E", "to": "F", "in which": "an atom of Mo moves 1.24 Å", "top, eV": null, "note": "Its top wasn't converged in DFT, but was judged to lie below the highest."}, {"from": "F", "to": "G", "in which": "an atom of Mo moves 1.34 Å", "top, eV": null, "note": "Its top wasn't converged in DFT, but was judged to lie below the highest."}, {"from": "G", "to": "G", "in which": "the guest moves 2.64 Å", "top, eV": null, "note": "Its top wasn't converged in DFT, but was judged to lie below the highest."}, {"from": "G", "to": "F", "in which": "an atom of Mo moves 1.34 Å", "top, eV": null, "note": "Its top wasn't converged in DFT, but was judged to lie below the highest."}, {"from": "F", "to": "E", "in which": "an atom of Mo moves 1.24 Å", "top, eV": null, "note": "Its top wasn't converged in DFT, but was judged to lie below the highest."}, {"from": "E", "to": "D", "in which": "an atom of Mo moves 2.65 Å", "top, eV": 3.1}, {"from": "D", "to": "C", "in which": "an atom of Mo moves 1.32 Å", "top, eV": 2.81}, {"from": "C", "to": "B", "in which": "an atom of Mo moves 1.2 Å", "top, eV": null, "note": "Its top wasn't converged in DFT, but was judged to lie below the highest."}, {"from": "B", "to": "B", "in which": "the guest moves 2.51 Å", "top, eV": 1.54}]}, "notes_on_the_results": {"doubts": ["With the quicker settings the perfect supercell distorts by itself, and gains 0.07 eV. Its defects may distort it differently, so their energies are uncertain by about that much.", "The final run for the highest saddle fell 0.20 eV into another electronic or magnetic state, and the atoms weren't relaxed again.", "The final run for another saddle fell 0.18 eV into another electronic or magnetic state, and the atoms weren't relaxed again."]}, "run_times": ["r²SCAN relaxation of the perfect supercell, in our DFT code (96 atoms): 48 s on 16 vCPUs (AMD EPYC).", "r²SCAN single points at the full cutoff, on the fine mesh with a search for lower electronic states, and on the coarse mesh, in our DFT code, 2 runs (95 to 96 atoms): 509 to 607 s each on 16 vCPUs (AMD EPYC).", "single points in PBEsol, RPBE, optB86b-vdW, in our DFT code, 2 runs (95 to 96 atoms): 63 to 98 s each on 8 vCPUs (AMD EPYC).", "relaxations of a reference crystal or molecule in each functional, in our DFT code, 8 runs (1 to 8 atoms): 6 to 66 s each on 8 vCPUs (AMD EPYC).", "a search for forms and paths with the learned potential PET-OMat-S 1.0, which only proposes structures (95 atoms): 832 s on 8 vCPUs (AMD EPYC).", "a stretch of the search for the lowest path, which is many r²SCAN relaxations and elastic bands, in our DFT code (95 atoms): 321 s on one H100.", "r²SCAN single points at the full cutoff, on the fine mesh with a search for lower electronic states, and on the coarse mesh, in our DFT code, 8 runs (95 to 96 atoms): 30 to 39 s each on one H100.", "single points in PBEsol, RPBE, optB86b-vdW, in our DFT code, 2 runs (95 to 96 atoms): 10 to 109 s each on one H100.", "a search for single sites' forms with the learned potential PET-OMat-S 1.0, which only proposes structures, 2 runs (95 to 96 atoms): 65 to 493 s each on 4 vCPUs (AMD EPYC).", "r²SCAN relaxations of one site, in our DFT code, 2 runs (95 to 96 atoms): 68 to 126 s each on 8 vCPUs (AMD EPYC, AMD EPYC 9755)."]}